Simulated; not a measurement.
{"formula": "Hf6IrSn2", "space_group": "P-62m", "property": "Mössbauer parameters", "of": {"nucleus": "193Ir"}, "method": {"name": "r²SCAN", "program": "dft", "known_error": "These runs use's own PAW data, which differ from the ground state's."}, "notes": ["Spin–orbit coupling is left out, which can move the gradients at and beside Hf, Ir and Sn. In our tests it moved some heavy elements' by next to nothing, and Bi's in Bi₂Se₃ by over half."], "structure": {"cell": {"a": 7.985, "c": 3.453}, "sites": [["Hf", "3f", 0.3942, 0, 0], ["Hf", "3g", 0.7474, 0, 0.5], ["Ir", "1a", 0, 0, 0], ["Sn", "2d", "1/3", "2/3", 0.5]], "relaxed_in": "r²SCAN", "starting_structure": "a calculated one from the Alexandria database"}, "values": {"sites": {"Ir": {"isomer_shift_mm_per_s": 2.56, "quadrupole_splitting_mm_per_s": 7.18, "Vzz_1e21_V_per_m2": 46.6, "asymmetry": 0, "Vzz_axis": "along c"}}}, "ground_state": {"method": "r²SCAN", "program": "dft", "energy_above_hull_meV_per_atom": 0, "magnetic_order": "none"}, "notes_on_the_results": {"notes": ["The parameters are for atoms at rest. Velocities are for the γ ray of 73 keV. The splitting has the sign of eQVzz, for the ground level's tabulated quadrupole moment Q of +751 mb (Stone, IAEA, INDC(NDS)-0833, 2021).", "By Löwdin's projections in the DFT code, Ir's d orbitals hold 7.89 electrons, and dxy + dx²−y² − (dxz + dyz)/2 − dz² is 0.00, with z along the axis of Vzz. These counts move charge from anions to cations, so they compare only between sites with like neighbours, and to about 0.03 electron. A positive imbalance makes Vzz more positive, but uneven p orbitals, which aren't counted, often outweigh it.", "The isomer shift is against Ir metal, from the density at the nucleus by a straight line that is fitted to the measured shifts of 7 sites. So few sites make the known error itself unsure, and five of them are complex ions, which we calculated in salts of our own choice."]}, "run_times": {"this_property": ["r²SCAN single point with electric field gradients (9 atoms, 2,904 k-points): 10 min on 4 vCPUs (Intel Xeon).", "r²SCAN single point with electric field gradients on a coarser k-mesh as a check (9 atoms, 1,152 k-points): 50 s on 4 vCPUs (Intel Xeon).", "r²SCAN single point (9 atoms, 686 k-points): 57 s on 4 vCPUs (AMD EPYC).", "Together these used 48 vCPU-minutes."]}}